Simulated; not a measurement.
{"formula": "Y2TiFeSi2", "space_group": "P-4m2", "property": "Bader charges", "method": {"name": "r²SCAN, with Bader's analysis of the density", "program": "our DFT code", "known_error": "In our tests on over 100 crystals, our DFT code's and VASP's mean charges of an element differed by 0.01 e in the median, and by about 0.3 e at most, in perchlorates, where our DFT code's match a calculation with all the electrons."}, "notes": ["A Bader charge is not an oxidation state: in a salt it's usually smaller, and in an alloy it also counts how the atoms share the space.", "Our own script averages the atoms' charges, and gives any maximum of the density on a bond between two like atoms of a non-metal or metalloid to those atoms.", "The remaining notes are on the crystal's structure and ground state.", "r²SCAN puts the magnetic metals Cr, Fe and Co too low in energy beside many of their compounds, so one that has been made can seem unstable, most of all where that element is among its competing phases.", "r²SCAN can give a metal moments that are too large, or that the real one lacks, and can choose the wrong order."], "caution": "Some of these results are doubtful; see the notes after them.", "values": {"mean_charges_e": null}, "structure": {"cell": {"a": 3.955, "c": 7.446}, "sites": [["Y", "2g", 0, 0.5, 0.3453], ["Ti", "1a", 0, 0, 0], ["Fe", "1b", 0.5, 0.5, 0], ["Si", "2g", 0, 0.5, 0.7766]], "relaxed_in": "r²SCAN", "starting_structure": "a calculated one from the Open Quantum Materials Database"}, "ground_state": {"method": "r²SCAN", "program": "our DFT code", "energy_above_hull_meV_per_atom": 55, "magnetic_order": "ferrimagnetic", "kind_of_order_is_decided_in_this_method": false}, "notes_on_the_results": {"notes": ["A run for this analysis departs from the ground state's: a moment differs by 0.26 μB. So one of the two isn't converged, or they are in different states. For that reason its figures, which follow, don't count as the crystal's values.", "Bader charges, in e, as each element's mean: Y +1.49, Ti +1.22, Fe −0.29 and Si −1.95.", "The atoms' regions have mean volumes, in Å³, of: Y 17.2, Ti 11.2, Fe 16.2 and Si 27.4.", "The remaining notes are on the crystal's structure and ground state.", "The magnetic order is undecided, since the lowest states are too close to rank with confidence.", "A distortion to a lower symmetry shifts atoms by up to 0.02 Å, which is averaged out in the structure that is given."]}, "run_times": {"this_property": ["Our DFT code, r²SCAN single point with Bader charges (24 atoms, 196 k-points, spin-polarised): 3.8 min on 16 vCPUs (Intel Xeon)."]}}